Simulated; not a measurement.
{"formula": "Sm6TcO12", "space_group": "R-3", "property": "magnetic ground state among collinear orders", "method": {"name": "r²SCAN", "program": "our DFT code", "known_error": "On insulators without a U in our tests, it told rightly whether a magnet has a net moment or is an antiferromagnet in 124 of 135, missed measured ordered moments by 0.4 μB on average, and gave an order to 9 of 22 that really have none. Its competing phases and elements may have used any of our builds. Put on one zero, their energies agreed within 0.13 meV per atom in nine of ten, but about one magnetic run in fifty ended in another state."}, "notes": ["The moments are spins alone, and a site's is that within a sphere whose radius is about 0.4 of its atom's shortest bond. That holds only a third to three quarters of a 4d or 5d ion's spin.", "Sm is calculated as trivalent, with its 4f electrons held in the core, so their moment and levels are left out. Its PAW file is pslibrary's, regenerated with an added f projector that was set by agreement with VASP.", "Sm's empty 4f level may really lie below the conduction band, and narrow the gap."], "caution": "Some of these results are doubtful; see the notes after them.", "values": {"magnetic_order_without_4f_moments": "ferromagnetic", "kind_of_order_is_decided_in_this_method": false, "net_moment_without_4f_moments_μB_per_formula_unit": 1.0, "magnetisation_without_4f_moments_T": 0.042, "site_moments_without_4f_moments_μB": {"Tc": 0.57}, "list_of_orders": [{"order": "spins opposed in 1/3 of the Tc–Tc pairs at 6.58 Å", "energy_meV_per_magnetic_atom": 0.0}, {"order": "parallel spins", "energy_meV_per_magnetic_atom": 0}, {"order": "spins opposed in all of the Tc–Tc pairs at 6.58 Å", "energy_meV_per_magnetic_atom": 0.2}, {"order": "spins opposed in 2/3 of the Tc–Tc pairs at 6.58 Å", "energy_meV_per_magnetic_atom": 0.4}]}, "structure": {"cell": {"a": 9.974, "c": 9.561}, "sites": [["Sm", "18f", 0.0457, 0.2569, 0.645], ["Tc", "3a", 0, 0, 0], ["O", "18f", 0.0361, 0.2254, 0.4026], ["O", "18f", 0.0406, 0.1812, 0.8918]], "relaxed_in": "r²SCAN", "starting_structure": "a calculated one from the Open Quantum Materials Database"}, "ground_state": {"method": "r²SCAN", "program": "our DFT code", "energy_above_hull_meV_per_atom": 6}, "notes_on_the_results": {"notes": ["By their coarse meshes of k-points, the list's energies can be several meV off.", "The magnetic order is undecided, since the lowest states are too close to rank with confidence. One of them has opposed spins and no net moment, and the values are for another.", "This is the lowest state found from five collinear starts. The list's distances and energies, per Tc, are from rougher runs with fewer k-points, on the structure relaxed from parallel spins. With the full k-points, and relaxed only where that promised a gain, the best other state lies within 0.1 meV per Tc of it. In the rougher runs, an opposed order at +0.2 meV per Tc has a gap in r²SCAN that is 0.06 eV wider than parallel spins'. The list leaves out the state without moments, which lies at +346.", "Without a U, the gap in r²SCAN of a compound with moments on an open d shell can be several times too narrow."]}}